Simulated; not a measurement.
{"formula": "C12H12N4O2S", "space_group": "P-1", "property": "relaxed structure and formation energy", "method": {"name": "r²SCAN+rVV10", "program": "dft", "known_error": "On molecular and organic crystals with hydrogen in our tests, none with a Hubbard U, it put 14 formation energies 0.1 eV per atom below their measured enthalpies, and made volumes 5% too small, on average. Its competing phases and elements may have used any of our builds. Put on one zero, their energies agreed within 0.13 meV per atom in nine of ten, but about one magnetic run in fifty ended in another state."}, "notes": ["The hull is built from a list of measured and predicted phases of these elements, in the same method. Most of those were relaxed by a learned potential and then loosely by DFT, which in a few left the potential's cell as it was.", "The formation energy leaves out zero-point energy, which matters with so much hydrogen, and in our tests those of compounds rich in N–H bonds lay 0.06 to 0.19 eV per atom below their measured enthalpies.", "The cohesive energy is relative to free atoms, and not to free molecules.", "An organic compound can lie far above the hull and still keep, since its bonds change only over high barriers.", "The groups are judged by their atoms' distances, and leave out bonds to metals.", "A label such as C1 counts that element's sites, in the structure's order.", "The formation energy is relative to graphite, H₂ molecules, O₂ molecules, N₂ molecules and orthorhombic S₈.", "Our list of phases has no other structure of this formula, so none was compared.", "In a crystal of molecules, the gap in r²SCAN+rVV10 was typically 35 to 45% narrower than by G₀W₀ in our tests."], "structure": {"cell": {"a": 5.059, "b": 10.549, "c": 11.454, "alpha": 108.1, "beta": 96.97, "gamma": 87.97}, "sites": [["C", "2i", 0.0157, 0.1831, 0.117], ["C", "2i", -0.008, 0.8741, 0.7845], ["C", "2i", 0.0304, 0.4631, 0.6569], ["C", "2i", 0.0646, 0.3853, 0.7359], ["C", "2i", 0.1588, 0.7827, 0.0785], ["C", "2i", 0.2076, 0.1679, 0.3184], ["C", "2i", 0.2121, 0.5628, 0.6686], ["C", "2i", 0.2806, 0.4087, 0.8275], ["C", "2i", 0.377, 0.3068, 0.2269], ["C", "2i", 0.4285, 0.5877, 0.7611], ["C", "2i", 0.461, 0.5096, 0.8405], ["C", "2i", 0.501, 0.2034, 0.5414], ["H", "2i", -0.0304, 0.799, 0.1172], ["H", "2i", 0.0757, 0.6939, 0.2748], ["H", "2i", 0.1404, 0.5532, 0.4129], ["H", "2i", 0.1878, 0.6751, 0.0409], ["H", "2i", 0.1875, 0.6246, 0.6083], ["H", "2i", 0.3094, 0.9098, 0.9889], ["H", "2i", 0.3201, 0.8266, 0.1504], ["H", "2i", 0.3097, 0.3476, 0.8886], ["H", "2i", 0.3165, 0.8253, 0.5017], ["H", "2i", 0.3682, 0.472, 0.0896], ["H", "2i", 0.4657, 0.3101, 0.5618], ["H", "2i", 0.511, 0.1747, 0.6255], ["O", "2i", 0.1864, 0.0109, 0.7], ["O", "2i", 0.3669, 0.9982, 0.8777], ["N", "2i", 0.16, 0.8464, 0.9838], ["N", "2i", 0.2051, 0.2724, 0.1252], ["N", "2i", 0.1903, 0.9643, 0.7872], ["N", "2i", 0.3895, 0.2575, 0.3222], ["S", "2i", 0.2209, 0.11, 0.4455]], "relaxed_in": "r²SCAN+rVV10", "before_relaxation": {"source": "a measured one from the Crystallography Open Database", "space_group": "P-1", "cell": {"a": 5.335, "b": 10.625, "c": 11.886, "alpha": 109.36, "beta": 96.47, "gamma": 90.56}, "sites": [["C", "2i", 0.004, 0.1874, 0.1194], ["C", "2i", 0.0085, 0.8732, 0.7903], ["C", "2i", 0.061, 0.4595, 0.6545], ["C", "2i", 0.0796, 0.3835, 0.7281], ["C", "2i", 0.1569, 0.7707, 0.0641], ["C", "2i", 0.1864, 0.166, 0.3091], ["C", "2i", 0.237, 0.5587, 0.667], ["C", "2i", 0.2844, 0.4068, 0.8157], ["C", "2i", 0.3584, 0.3096, 0.2281], ["C", "2i", 0.4466, 0.5836, 0.7564], ["C", "2i", 0.4648, 0.5062, 0.8307], ["C", "2i", 0.4768, 0.1892, 0.5194], ["H", "2i", 0.027, 0.799, 0.097], ["H", "2i", 0.041, 0.69, 0.291], ["H", "2i", 0.086, 0.554, 0.395], ["H", "2i", 0.22, 0.686, 0.044], ["H", "2i", 0.239, 0.614, 0.627], ["H", "2i", 0.272, 0.901, 0.981], ["H", "2i", 0.277, 0.804, 0.119], ["H", "2i", 0.301, 0.352, 0.859], ["H", "2i", 0.371, 0.829, 0.51], ["H", "2i", 0.383, 0.476, 0.109], ["H", "2i", 0.451, 0.285, 0.542], ["H", "2i", 0.496, 0.156, 0.585], ["O", "2i", 0.2038, 0.0157, 0.7169], ["O", "2i", 0.3712, 0.9989, 0.8839], ["N", "2i", 0.1675, 0.8399, 0.9783], ["N", "2i", 0.188, 0.2788, 0.1314], ["N", "2i", 0.2037, 0.9672, 0.797], ["N", "2i", 0.3666, 0.2576, 0.3178], ["S", "2i", 0.1988, 0.1016, 0.4274]]}}, "values": {"formation_energy_eV_per_atom": -0.068, "energy_above_hull_meV_per_atom": 294, "cohesive_energy_eV_per_atom": 4.86, "band_gap_eV": 2.27, "gap_is_direct": false, "least_direct_gap_eV": 2.3, "density_g_per_cm3": 1.59, "volume_Å3_per_atom": 9.3, "magnetic_order": "none", "covalent_groups_of_non_metals_per_formula_unit": {"C12H12N4O2S": 1}, "dimensions_of_bonding": 0, "is_polar": false, "nearest_neighbours_Å": {"H–N": 1.01, "C–H": 1.08, "O–N": 1.24, "C–N": 1.33, "C–C": 1.39, "C–S": 1.74}, "neighbours": {"C1 and C9": "2 N at 1.33 to 1.34 Å and 1 C at 1.44 to 1.47 Å", "C2": "1 N at 1.40 Å and 2 C at 1.42 and 1.44 Å", "C3, C4, C7, C8 and C11": "1 H at 1.08 Å and 2 C at 1.39 to 1.40 Å (C–C–C 120°)", "C5": "3 H at 1.09 Å and 1 N at 1.44 Å", "C6": "1 N at 1.33 Å, 1 C at 1.42 Å (N–C–C 120°) and 1 S at 1.74 Å", "C10": "3 C (2 at 1.40 and 1 at 1.47 Å)", "C12": "3 H at 1.09 Å and 1 S at 1.80 Å", "H1, H2, H3, H4, H5, H7, H8, H9, H10, H11 and H12": "1 C at 1.08 to 1.09 Å", "H6": "1 N at 1.01 Å, facing 1 O at 1.85 Å (N–H···O 128°)", "O1 and O2": "1 N at 1.24 to 1.25 Å", "N1": "1 H at 1.01 Å and 2 C at 1.33 and 1.44 Å (C–N–C 123°)", "N2 and N4": "2 C at 1.33 to 1.34 Å (118° apart)", "N3": "2 O at 1.24 and 1.25 Å (121° apart) and 1 C at 1.40 Å", "S": "2 C at 1.74 and 1.80 Å (100° apart)"}, "lowest_mixture_of_other_formulas": [{"formula": "NH4CH2O2N", "space_group": "Ibam", "share_of_atoms": 0.355, "formation_energy_eV_per_atom": -0.731, "structure_is_from": "the Materials Project"}, {"formula": "C", "share_of_atoms": 0.344}, {"formula": "(NH4)2S", "space_group": "Fm-3m", "share_of_atoms": 0.207, "formation_energy_eV_per_atom": -0.377, "structure_is_from": "OQMD"}, {"formula": "C3H6N6", "space_group": "P2_1/c", "share_of_atoms": 0.054, "formation_energy_eV_per_atom": -0.23}, {"formula": "(NH4)2S5", "space_group": "P2_1/c", "share_of_atoms": 0.04, "formation_energy_eV_per_atom": -0.3, "structure_is_from": "the Materials Project"}], "energy_above_that_mixture_meV_per_atom": 294}, "measured": ["The calculation began from the structure of COD 2003614 (Acta Crystallographica C, 1995, doi:10.1107/S0108270194013831)."], "notes_on_the_results": {"notes": ["DFT reaches this structure both by itself and after a learned potential has taken the relaxation's first steps. No distortion of lower symmetry was looked for, except any that an order of spins or orbitals brings, so the crystal may be unstable against one.", "Its volume ends 9% smaller than in the measured structure from which it began. The calculation leaves out thermal and zero-point expansion.", "The strongest bonds, judged by their lengths, form separate C₁₂H₁₂O₂N₄S groups, and the shortest contact between those is H–H at 2.11 Å. Between atoms other than H it is O–N at 2.94 Å.", "No moments survive from a start with parallel spins.", "The band gap is indirect, from the zone-boundary point k = (0.5, 0.5, −0.5) to the zone-boundary point k = (0.5, −0.5, 0). At their nearest, the two edges' k-points lie 0.29 Å⁻¹ apart. The least direct gap lies at a point near k = (−0.47, 0.31, 0.29). Here k is in the reciprocal axes of the conventional cell."]}, "run_times": {"relaxation_and_ground_state": ["The learned potential PET-MAD, first guess at the structure, which DFT may not use (62 atoms): 40 s on 4 vCPUs (Intel Xeon).", "r²SCAN+rVV10 single point, 2 runs (62 atoms, 16 k-points, spin-polarised): 14 to 15 s each on 16 vCPUs (AMD EPYC).", "r²SCAN+rVV10 relaxation, 5 runs (62 atoms): from 11 s (12 k-points, 2 steps) to 60 s (12 k-points, 14 steps) on 16 vCPUs, summing to 3.0 min.", "r²SCAN+rVV10 single point with band energies, 3 runs (62 atoms, 16 k-points): from 14 s (bands at 30 k-points) to 24 s (bands at 82 k-points) on 16 vCPUs, summing to 55 s.", "Together these used 73 vCPU-minutes."]}}